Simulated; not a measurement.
{"formula": "Sc6Co2Sn", "space_group": "Immm", "property": "electric field gradients and quadrupole couplings", "method": {"name": "r²SCAN", "program": "dft", "known_error": "In our tests on 74 crystals, none a known magnet or with a U, 83 quadrupole couplings lay typically 10% from the measured ones, but small ones can be far off, and in four salts with nearly degenerate d orbitals Fe's Mössbauer splittings were mostly 1.6 to 3 times too large."}, "notes": ["The gradients are for atoms at rest. Vzz is the tensor's principal value of largest size. A coupling is the size of eQVzz/h, for the isotope's tabulated quadrupole moment Q (Stone, IAEA, INDC(NDS)-0833, 2021). A site's number counts its element's sites in the structure's order.", "Spin–orbit coupling is left out, which can move the gradients at and beside Sn. In our tests it moved some heavy elements' by next to nothing, and Bi's in Bi₂Se₃ by over half.", "The gradients are those of the magnetic state, whose order, uneven filling of the orbitals or slight distortion can give a site a gradient or an asymmetry that the structure's symmetry forbids. Where it makes a site's atoms differ, the largest is given. An NQR line leaves out the hyperfine field of that order, which would split it.", "The remaining notes are on the crystal's structure and ground state.", "r²SCAN puts the magnetic metals Cr, Fe and Co too low in energy beside many of their compounds, so one that has been made can seem unstable, most of all where that element is among its competing phases."], "caution": "Some of these results are doubtful; see the notes after them.", "values": {"sites": {"Sc1": {"Vzz_1e21_V_per_m2": 1.49, "asymmetry": 0.99, "isotope": "45Sc", "quadrupole_coupling_size_MHz": 7.92, "highest_NQR_line_MHz": 1.52}, "Sc2": {"Vzz_1e21_V_per_m2": -0.21, "asymmetry": 0.3, "Vzz_axis": "at 35° to its shortest bond (to Co)", "isotope": "45Sc", "quadrupole_coupling_size_MHz": 1.09, "highest_NQR_line_MHz": 0.232}, "Sc3": {"Vzz_1e21_V_per_m2": -5.0, "asymmetry": 0.25, "Vzz_axis": "towards a neighbouring Co", "isotope": "45Sc", "quadrupole_coupling_size_MHz": 26.6, "highest_NQR_line_MHz": 5.67}, "Co1": {"Vzz_1e21_V_per_m2": 9.38, "asymmetry": 0.72, "isotope": "59Co", "quadrupole_coupling_size_MHz": 95.2, "highest_NQR_line_MHz": 19.3}, "Co2": {"Vzz_1e21_V_per_m2": 5.29, "asymmetry": 0.76, "isotope": "59Co", "quadrupole_coupling_size_MHz": 53.8, "highest_NQR_line_MHz": 10.8}, "Sn1": {"Vzz_1e21_V_per_m2": 4.73, "asymmetry": 0.78}, "Sn2": {"Vzz_1e21_V_per_m2": 4.66, "asymmetry": 0.24}}}, "structure": {"cell": {"a": 8.831, "b": 8.931, "c": 9.215}, "sites": [["Sc", "8l", 0, 0.2847, 0.2354], ["Sc", "8m", 0.1922, 0, 0.176], ["Sc", "8n", 0.2842, 0.3128, 0], ["Co", "4g", 0, 0.1545, 0], ["Co", "4i", 0, 0, 0.3814], ["Sn", "2b", 0, 0.5, 0.5], ["Sn", "2d", 0.5, 0, 0.5]], "relaxed_in": "r²SCAN", "starting_structure": "a calculated one from the Alexandria database"}, "ground_state": {"method": "r²SCAN", "program": "dft", "energy_above_hull_meV_per_atom": 17, "magnetic_order": "ferrimagnetic", "kind_of_order_is_decided_in_this_method": false}, "notes_on_the_results": {"notes": ["At Co1, Co2, Sn1 and Sn2, a coarser mesh of k-points may change the gradient by up to a quarter, or by 0.04 × 10²¹ V/m² where it is small.", "Where the asymmetry is near 1, Vzz's sign and axis say little.", "The remaining notes are on the crystal's structure and ground state.", "The magnetic order is undecided, since the lowest states are too close to rank with confidence. DFT often gives a metal weak moments that the real one lacks, so this one's may not be real."]}, "run_times": {"this_property": ["r²SCAN single point with electric field gradients, 2 runs (18 atoms, spin-polarised): 1.7 min (256 k-points) and 2.5 min (500 k-points) on 16 vCPUs (AMD EPYC)."]}}